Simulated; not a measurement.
{"material": "Si₀.₅Ge₀.₅/Si₀.₉₀₆₂₅Sn₀.₀₉₃₇₅ on Ge(001)", "family": "junctions of silicon, germanium and tin", "design": {"substrate": "Ge", "face": "001", "first": "Si0.5Ge0.5", "second": "Si0.90625Sn0.09375"}, "junction": "Si₀.₅Ge₀.₅/Si₀.₉₀₆₂₅Sn₀.₀₉₃₇₅ on Ge(001)", "substrate": "Ge", "face": "001", "method": "VASP 6.6.1, with our DFT code for larger cells. Each layer is strained to the substrate's lattice and relaxed in r²SCAN+rVV10. Its band edges are HSE06's, plus the shift that spin–orbit coupling gives the valence edge in r²SCAN. A superlattice of the two, relaxed in r²SCAN, lines them up. An alloy's conduction edge is the centre of its lowest unfolded valley. An alloy's valence edge comes from the centre of its cell's three top levels, split again by the standard three-band formula, with its parents' calculated splitting under this strain and the cell's own strength of spin–orbit coupling. For both layers, our DFT code then relaxed the small cell and several random ones of 256 atoms in r²SCAN+rVV10, under the same strain, and calculated their levels in HSE06. The random cells' mean edges take the place of the small cell's. They are lined up with that cell by the mean potential at their atoms. The two programs' energies are matched at the small cell's highest filled and lowest empty levels, and our DFT code's unfolded weights are scaled to match VASP's in the small cell. The superlattice, the spin–orbit shift and the structures that are shown are the small cell's. In each random cell, the top levels that the strain leaves within 0.1 eV of the highest are averaged and split again, and a valley's centre leaves out levels over 1 eV above its median.", "check_against_measurements": {"summary": "Against 19 measured junctions on (001), the barrier for holes missed by 0.10 eV on average, which passed narrowly. Most were measured by only one laboratory each, 17 have pure silicon as one side, and only three differ in tin, by up to 10%. The four barriers for electrons all join silicon to alloys with at most 35% germanium, so those in germanium-rich or tin alloys are unchecked, as are junctions of germanium with its tin alloys, the (110) face and the gaps.", "properties": {"barrier for holes": {"bar": "met", "least_change_taken_as_resolved": "0.2 eV"}, "barrier for electrons": {"bar": "missed, with only four measured junctions against the six needed, though those were 0.05 eV off on average", "least_change_taken_as_resolved": "0.2 eV"}}}, "limits": "The atoms are at rest and the interfaces abrupt. Each layer is taken as coherent and uniform, whether or not it could be grown so. This method's gaps are mostly too small, by up to about 0.3 eV in cubic III–V compounds, 0.5 in cubic II–VI ones and 0.9 in ZnO, so it can close a narrow gap that is really open. The random cells' standard errors are only from the scatter between them, and their edges aren't known to have converged with their size. A widely spread valley's centre is only a rough stand-in for a band edge, since real states lie below it. It depends a little on how the two programs' energies are matched, and on how far up its levels are counted. Alloys of very unlike anions can have partly localised states above their valence edge. The check against measurements was made without the larger cells, so it doesn't test that step.", "definition": "A barrier is the step in energy that a carrier meets in passing from the first layer into the second, as the mean of the superlattice's two interfaces. For electrons it is the second layer's conduction edge less the first's, and for holes the first layer's valence edge less the second's.", "barriers_eV": {"HSE06": {"electrons": -0.215, "holes": 0.2}, "HSE06 with spin–orbit coupling": {"electrons": -0.215, "holes": 0.204}}, "alignment_as_calculated": "of type II, with electrons in the second layer and holes in the first, whose edges lie 0.46 eV apart", "first_layer": {"material": "Si0.5Ge0.5", "cell": "one special quasirandom structure of 32 atoms, and 4 random cells of 256 for its edges", "unstrained_a_by_Vegards_law_A": 5.541, "mean_strain_in_plane_percent": 1.97, "strain_along_growth_axis_percent": -1.7, "mean_tensile_stress_in_plane_GPa": 3.3, "mean_bond_lengths_A": {"Ge–Ge": 2.46, "Si–Ge": 2.417, "Si–Si": 2.378}, "band_gap_eV": {"HSE06": 0.692, "HSE06 with spin–orbit coupling": 0.673}, "standard_errors_of_the_random_cells_mean_eV": {"valence_edge": 0.002, "conduction_edge": 0.001, "gap": 0.002}, "HSE06_valleys_above_conduction_edge_eV": {"Δ": [0.32, 0.32, 0.0], "X": [0.44, 0.44, 0.19], "L": [0.47, 0.47, 0.47, 0.47], "Γ": [1.33]}, "splitting_of_top_two_valence_bands_from_its_parents_under_this_strain_eV": 0.217, "small_cells_own_highest_level_above_the_valence_edge_eV": -0.017, "structure_before_relaxing": {"cell_A": [[7.99, 0.0, 0.0], [0.0, 7.99, 0.0], [0.0, 0.0, 10.881]], "symbols": ["Ge", "Si", "Ge", "Ge", "Ge", "Ge", "Si", "Ge", "Si", "Si", "Si", "Ge", "Si", "Ge", "Ge", "Ge", "Ge", "Si", "Si", "Si", "Ge", "Ge", "Ge", "Si", "Si", "Si", "Ge", "Si", "Si", "Ge", "Si", "Si"], "positions_A": [[0.0, 0.0, 0.68], [1.998, 0.0, 2.04], [1.998, 1.998, 3.4], [0.0, 1.998, 4.76], [0.0, 0.0, 6.121], [1.998, 0.0, 7.481], [1.998, 1.998, 8.841], [0.0, 1.998, 10.201], [0.0, 3.995, 0.68], [1.998, 3.995, 2.04], [1.998, 5.993, 3.4], [0.0, 5.993, 4.76], [0.0, 3.995, 6.121], [1.998, 3.995, 7.481], [1.998, 5.993, 8.841], [0.0, 5.993, 10.201], [3.995, 0.0, 0.68], [5.993, 0.0, 2.04], [5.993, 1.998, 3.4], [3.995, 1.998, 4.76], [3.995, 0.0, 6.121], [5.993, 0.0, 7.481], [5.993, 1.998, 8.841], [3.995, 1.998, 10.201], [3.995, 3.995, 0.68], [5.993, 3.995, 2.04], [5.993, 5.993, 3.4], [3.995, 5.993, 4.76], [3.995, 3.995, 6.121], [5.993, 3.995, 7.481], [5.993, 5.993, 8.841], [3.995, 5.993, 10.201]]}, "structure_after_relaxing": {"cell_A": [[7.99, 0.0, 0.0], [0.0, 7.99, 0.0], [0.0, 0.0, 10.894]], "symbols": ["Ge", "Si", "Ge", "Ge", "Ge", "Ge", "Si", "Ge", "Si", "Si", "Si", "Ge", "Si", "Ge", "Ge", "Ge", "Ge", "Si", "Si", "Si", "Ge", "Ge", "Ge", "Si", "Si", "Si", "Ge", "Si", "Si", "Ge", "Si", "Si"], "positions_A": [[0.0, 0.0, 0.74], [2.014, -0.028, 2.07], [2.028, 2.013, 3.378], [-0.031, 2.029, 4.745], [0.0, -0.0, 6.132], [2.016, 0.031, 7.519], [2.029, 2.015, 8.878], [0.031, 2.028, 10.237], [-0.0, 3.995, 0.733], [2.012, 4.024, 2.015], [2.029, 5.978, 3.378], [0.031, 5.961, 4.745], [0.0, 3.995, 6.128], [2.013, 3.964, 7.46], [2.028, 5.976, 8.878], [-0.031, 5.962, 10.237], [3.995, -0.0, 0.68], [5.976, 0.028, 2.07], [5.962, 2.013, 3.378], [4.023, 2.028, 4.743], [3.995, -0.0, 6.072], [5.975, -0.031, 7.519], [5.962, 2.015, 8.878], [3.966, 2.028, 10.234], [3.995, 3.995, 0.679], [5.978, 3.966, 2.015], [5.962, 5.977, 3.378], [3.967, 5.962, 4.743], [3.995, 3.995, 6.073], [5.977, 4.026, 7.46], [5.962, 5.976, 8.878], [4.024, 5.962, 10.234]]}}, "second_layer": {"material": "Si0.90625Sn0.09375", "cell": "one special quasirandom structure of 32 atoms, and 4 random cells of 256 for its edges", "unstrained_a_by_Vegards_law_A": 5.535, "mean_strain_in_plane_percent": 2.08, "strain_along_growth_axis_percent": -1.71, "mean_tensile_stress_in_plane_GPa": 3.4, "mean_bond_lengths_A": {"Si–Si": 2.389, "Si–Sn": 2.546, "Sn–Sn": 2.707}, "band_gap_eV": {"HSE06": 0.678, "HSE06 with spin–orbit coupling": 0.662}, "standard_errors_of_the_random_cells_mean_eV": {"valence_edge": 0.007, "conduction_edge": 0.001, "gap": 0.007}, "HSE06_valleys_above_conduction_edge_eV": {"Δ": [0.33, 0.33, 0.0], "X": [0.44, 0.44, 0.16], "L": [0.89, 0.89, 0.89, 0.89], "Γ": [2.02]}, "splitting_of_top_two_valence_bands_from_its_parents_under_this_strain_eV": 0.226, "small_cells_own_highest_level_above_the_valence_edge_eV": 0.004, "structure_before_relaxing": {"cell_A": [[7.99, 0.0, 0.0], [0.0, 7.99, 0.0], [0.0, 0.0, 10.858]], "symbols": ["Si", "Si", "Si", "Si", "Si", "Si", "Si", "Si", "Si", "Si", "Si", "Si", "Si", "Si", "Si", "Si", "Si", "Si", "Si", "Si", "Si", "Si", "Sn", "Si", "Si", "Si", "Si", "Si", "Si", "Sn", "Si", "Sn"], "positions_A": [[0.0, 0.0, 0.679], [1.998, 0.0, 2.036], [1.998, 1.998, 3.393], [0.0, 1.998, 4.75], [0.0, 0.0, 6.108], [1.998, 0.0, 7.465], [1.998, 1.998, 8.822], [0.0, 1.998, 10.179], [0.0, 3.995, 0.679], [1.998, 3.995, 2.036], [1.998, 5.993, 3.393], [0.0, 5.993, 4.75], [0.0, 3.995, 6.108], [1.998, 3.995, 7.465], [1.998, 5.993, 8.822], [0.0, 5.993, 10.179], [3.995, 0.0, 0.679], [5.993, 0.0, 2.036], [5.993, 1.998, 3.393], [3.995, 1.998, 4.75], [3.995, 0.0, 6.108], [5.993, 0.0, 7.465], [5.993, 1.998, 8.822], [3.995, 1.998, 10.179], [3.995, 3.995, 0.679], [5.993, 3.995, 2.036], [5.993, 5.993, 3.393], [3.995, 5.993, 4.75], [3.995, 3.995, 6.108], [5.993, 3.995, 7.465], [5.993, 5.993, 8.822], [3.995, 5.993, 10.179]]}, "structure_after_relaxing": {"cell_A": [[7.99, 0.0, 0.0], [0.0, 7.99, 0.0], [0.0, 0.0, 10.881]], "symbols": ["Si", "Si", "Si", "Si", "Si", "Si", "Si", "Si", "Si", "Si", "Si", "Si", "Si", "Si", "Si", "Si", "Si", "Si", "Si", "Si", "Si", "Si", "Sn", "Si", "Si", "Si", "Si", "Si", "Si", "Sn", "Si", "Sn"], "positions_A": [[0.044, -0.006, 0.734], [1.983, -0.002, 2.097], [1.979, 1.977, 3.401], [0.02, 1.978, 4.728], [0.022, -0.001, 6.062], [1.977, 0.01, 7.453], [1.989, 1.993, 8.848], [0.131, 1.988, 10.323], [0.022, 4.013, 0.709], [1.982, 3.997, 2.095], [1.997, 6.01, 3.376], [0.038, 6.003, 4.704], [0.132, 3.986, 5.971], [1.972, 3.979, 7.447], [1.885, 5.992, 8.74], [0.032, 6.02, 10.222], [3.959, 0.096, 0.83], [6.01, 0.021, 2.073], [6.011, 1.998, 3.428], [3.973, 1.978, 4.735], [3.976, -0.025, 6.092], [6.016, -0.083, 7.354], [5.986, 1.889, 8.948], [3.852, 1.984, 10.332], [3.974, 3.904, 0.803], [6.008, 3.973, 2.068], [5.991, 5.989, 3.398], [3.955, 6.002, 4.709], [3.857, 4.005, 6.003], [6.008, 4.082, 7.36], [6.122, 6.118, 8.836], [3.981, 6.013, 10.218]]}}, "superlattice_before_relaxing": {"cell_A": [[7.99, 0.0, 0.0], [0.0, 7.99, 0.0], [0.0, 0.0, 32.663]], "symbols": ["Ge", "Si", "Ge", "Ge", "Ge", "Ge", "Si", "Ge", "Si", "Si", "Si", "Ge", "Si", "Ge", "Ge", "Ge", "Ge", "Si", "Si", "Si", "Ge", "Ge", "Ge", "Si", "Si", "Si", "Ge", "Si", "Si", "Ge", "Si", "Si", "Ge", "Si", "Ge", "Ge", "Si", "Si", "Si", "Ge", "Ge", "Si", "Si", "Si", "Si", "Si", "Ge", "Si", "Si", "Si", "Si", "Si", "Si", "Si", "Si", "Si", "Si", "Si", "Si", "Si", "Si", "Si", "Si", "Si", "Si", "Si", "Si", "Si", "Si", "Si", "Sn", "Si", "Si", "Si", "Si", "Si", "Si", "Sn", "Si", "Sn", "Si", "Si", "Si", "Si", "Si", "Si", "Si", "Si", "Si", "Si", "Si", "Si", "Si", "Si", "Si", "Si"], "positions_A": [[0.0, 0.0, 0.74], [2.014, 7.962, 2.07], [2.028, 2.013, 3.378], [7.959, 2.029, 4.745], [0.0, 7.99, 6.132], [2.016, 0.031, 7.519], [2.029, 2.015, 8.878], [0.031, 2.028, 10.237], [0.0, 3.995, 0.733], [2.012, 4.024, 2.015], [2.029, 5.978, 3.378], [0.031, 5.961, 4.745], [0.0, 3.995, 6.128], [2.013, 3.964, 7.46], [2.028, 5.976, 8.878], [7.959, 5.962, 10.237], [3.995, 7.99, 0.68], [5.976, 0.028, 2.07], [5.962, 2.013, 3.378], [4.023, 2.028, 4.743], [3.995, 0.0, 6.072], [5.975, 7.96, 7.519], [5.962, 2.015, 8.878], [3.966, 2.028, 10.234], [3.995, 3.995, 0.679], [5.978, 3.966, 2.015], [5.962, 5.977, 3.378], [3.967, 5.962, 4.743], [3.995, 3.995, 6.073], [5.977, 4.026, 7.46], [5.962, 5.976, 8.878], [4.024, 5.962, 10.234], [0.0, 0.0, 11.634], [2.014, 7.962, 12.964], [2.028, 2.013, 14.272], [7.959, 2.029, 15.639], [0.0, 3.995, 11.627], [2.012, 4.024, 12.91], [2.029, 5.978, 14.272], [0.031, 5.961, 15.639], [3.995, 7.99, 11.574], [5.976, 0.028, 12.964], [5.962, 2.013, 14.272], [4.023, 2.028, 15.637], [3.995, 3.995, 11.573], [5.978, 3.966, 12.91], [5.962, 5.977, 14.272], [3.967, 5.962, 15.637], [0.044, 7.984, 17.075], [1.983, 7.989, 18.438], [1.979, 1.977, 19.742], [0.02, 1.978, 21.069], [0.022, 7.989, 22.403], [1.977, 0.01, 23.794], [1.989, 1.993, 25.189], [0.131, 1.988, 26.664], [0.022, 4.013, 17.05], [1.982, 3.997, 18.436], [1.997, 6.01, 19.717], [0.038, 6.003, 21.046], [0.132, 3.986, 22.312], [1.972, 3.979, 23.788], [1.885, 5.992, 25.081], [0.032, 6.02, 26.563], [3.959, 0.096, 17.172], [6.01, 0.021, 18.414], [6.011, 1.998, 19.769], [3.973, 1.978, 21.076], [3.976, 7.965, 22.433], [6.016, 7.907, 23.695], [5.986, 1.889, 25.289], [3.852, 1.984, 26.673], [3.974, 3.904, 17.144], [6.008, 3.973, 18.409], [5.991, 5.989, 19.739], [3.955, 6.002, 21.05], [3.857, 4.005, 22.344], [6.008, 4.082, 23.702], [6.122, 6.118, 25.177], [3.981, 6.013, 26.559], [0.044, 7.984, 27.956], [1.983, 7.989, 29.319], [1.979, 1.977, 30.623], [0.02, 1.978, 31.95], [0.022, 4.013, 27.931], [1.982, 3.997, 29.317], [1.997, 6.01, 30.598], [0.038, 6.003, 31.927], [3.959, 0.096, 28.052], [6.01, 0.021, 29.295], [6.011, 1.998, 30.65], [3.973, 1.978, 31.957], [3.974, 3.904, 28.025], [6.008, 3.973, 29.29], [5.991, 5.989, 30.62], [3.955, 6.002, 31.931]]}, "superlattice_after_relaxing": {"cell_A": [[7.99, 0.0, 0.0], [0.0, 7.99, 0.0], [0.0, 0.0, 32.663]], "symbols": ["Ge", "Si", "Ge", "Ge", "Ge", "Ge", "Si", "Ge", "Si", "Si", "Si", "Ge", "Si", "Ge", "Ge", "Ge", "Ge", "Si", "Si", "Si", "Ge", "Ge", "Ge", "Si", "Si", "Si", "Ge", "Si", "Si", "Ge", "Si", "Si", "Ge", "Si", "Ge", "Ge", "Si", "Si", "Si", "Ge", "Ge", "Si", "Si", "Si", "Si", "Si", "Ge", "Si", "Si", "Si", "Si", "Si", "Si", "Si", "Si", "Si", "Si", "Si", "Si", "Si", "Si", "Si", "Si", "Si", "Si", "Si", "Si", "Si", "Si", "Si", "Sn", "Si", "Si", "Si", "Si", "Si", "Si", "Sn", "Si", "Sn", "Si", "Si", "Si", "Si", "Si", "Si", "Si", "Si", "Si", "Si", "Si", "Si", "Si", "Si", "Si", "Si"], "positions_A": [[-0.008, -0.005, 0.679], [2.009, 7.966, 2.026], [2.024, 2.016, 3.346], [7.959, 2.03, 4.73], [0.001, 7.991, 6.13], [2.016, 0.032, 7.528], [2.029, 2.016, 8.896], [0.033, 2.03, 10.267], [-0.011, 4.005, 0.673], [2.009, 4.025, 1.969], [2.028, 5.98, 3.343], [0.035, 5.963, 4.73], [0.001, 3.996, 6.122], [2.013, 3.962, 7.464], [2.029, 5.973, 8.894], [7.96, 5.958, 10.266], [4.002, 7.996, 0.643], [5.98, 0.025, 2.04], [5.965, 2.014, 3.349], [4.023, 2.029, 4.719], [3.993, 0.002, 6.066], [5.973, 7.959, 7.526], [5.962, 2.017, 8.896], [3.965, 2.03, 10.264], [4.005, 3.997, 0.637], [5.98, 3.974, 1.987], [5.962, 5.98, 3.361], [3.962, 5.964, 4.724], [3.993, 3.995, 6.063], [5.976, 4.027, 7.463], [5.96, 5.973, 8.896], [4.023, 5.958, 10.263], [0.002, -0.002, 11.668], [2.015, 7.957, 13.011], [2.03, 2.003, 14.333], [7.955, 2.003, 15.706], [0.003, 3.994, 11.671], [2.013, 4.024, 12.972], [2.03, 5.982, 14.343], [0.019, 5.98, 15.713], [3.994, 7.988, 11.609], [5.976, 0.028, 13.003], [5.961, 2.007, 14.325], [4.029, 2.003, 15.709], [3.993, 3.994, 11.617], [5.978, 3.963, 12.959], [5.963, 5.978, 14.32], [3.981, 5.98, 15.709], [-0.014, 7.99, 17.066], [2.011, 7.997, 18.324], [2.015, 1.962, 19.684], [0.026, 1.97, 21.002], [0.029, 7.995, 22.372], [1.974, 0.014, 23.782], [1.987, 1.991, 25.185], [0.139, 1.984, 26.669], [-0.005, 3.988, 17.094], [2.011, 3.98, 18.38], [2.005, 6.019, 19.647], [0.054, 6.006, 21.014], [0.14, 3.977, 22.273], [1.968, 3.974, 23.774], [1.882, 5.994, 25.067], [0.037, 6.027, 26.559], [4.012, -0.004, 17.019], [5.981, -0.012, 18.4], [5.978, 1.992, 19.731], [3.971, 1.971, 21.067], [3.971, 7.963, 22.424], [6.021, 7.909, 23.679], [5.985, 1.886, 25.291], [3.843, 1.979, 26.682], [4.003, 3.991, 17.046], [5.982, 3.998, 18.409], [5.986, 5.989, 19.751], [3.94, 6.005, 21.032], [3.851, 4.005, 22.33], [6.015, 4.079, 23.683], [6.125, 6.122, 25.168], [3.976, 6.021, 26.559], [0.057, 7.983, 27.976], [1.974, 7.986, 29.396], [1.965, 2.02, 30.668], [-0.002, 2.03, 32.007], [0.027, 4.019, 27.922], [1.975, 4.009, 29.327], [1.992, 5.979, 30.682], [-0.022, 5.966, 31.972], [3.942, 0.096, 28.083], [6.015, 0.028, 29.296], [6.025, 2.011, 30.646], [3.996, 2.031, 31.944], [3.968, 3.907, 28.026], [6.014, 3.975, 29.272], [5.995, 5.987, 30.598], [4.014, 5.967, 31.955]]}, "run_times": ["r²SCAN+rVV10 relaxation of the 32-atom cell in our DFT code, 2 runs (32 atoms): 14 to 17 s each on 16 vCPUs (AMD EPYC, Intel Xeon).", "HSE06 levels of the 32-atom cell in our DFT code, 2 runs (32 atoms): 15 to 21 s each on 16 vCPUs (Intel Xeon).", "r²SCAN+rVV10 relaxation of a random cell of 256 atoms in our DFT code, 8 runs (256 atoms): 90 to 206 s each on 32 vCPUs (AMD EPYC, Intel Xeon).", "HSE06 levels of a random cell of 256 atoms in our DFT code, 8 runs (256 atoms): 15 to 22 s each on one H200."]}